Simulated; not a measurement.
{"series": "on α-cristobalite SiO₂(101) with 4.9 single silanols per nm²: first AlMe₂(OiPr) monomer binds at O–H and loses Me as CH₄; and in this step a molecule puts one oxygen into the grafted atom's bond to Me", "what_changes": "the molecule", "about": "These values are gathered from the members' own records, and the series may have further members that aren't given here. A pair of members is compared in the methods that have both. The methods disagree on it if two put it in opposite orders, each by more than any stated margin, and it's otherwise too close to tell if one is within that margin. Signs are counted likewise. A percentage is null where the mean size is within the margin. Agreement between methods doesn't show that they're right.", "quantities": [{"quantity": "the barrier from the lowest earlier minimum on the surface to the saddle, in eV", "methods_and_checks": [{"for": ["H₂O₂"], "about": "Plane-wave PAW DFT on slabs in VASP 6.6.1, with no zero-point terms. A learned potential proposed the structures, r²SCAN+rVV10 converged them, and any other method is a single point on those. This sort of step hasn't been checked against measurements. Where 17 of our saddles' energies from the gas were set against experiments, mostly for small molecules on silicon and metals, r²SCAN+rVV10 was off by 0.38 eV on average (70% of their mean size), and too low in 16. On the same structures the error was 0.30 eV (55%) in rev-vdW-DF2, 0.28 eV (51%) in RPBE. These checks, and any counts of repeated searches, are from calculations in our DFT code, another code. On our DFT code's structures for 81 cases, VASP's barriers and energies differed from that code's by a mean 0.016 eV in r²SCAN+rVV10 (1.4% of their mean size), by 0.009 eV or less in HSE06-D3(BJ) and RPBE (under 1%), and by 0.031 eV in rev-vdW-DF2 (3%). In the 38 quickest of 64 cases that were repeated whole, r²SCAN+rVV10's values differed by a median 0.013 eV (1%). But three of those searches ended with another path or site, and had values up to fourfold, or 1.5 eV, apart. RPBE has no dispersion term, so can put a state that dispersion binds, as it does a large adsorbed molecule, far too high. The methods' agreement is therefore also counted without it. A value “on a cluster” is a hybrid's on the slab, corrected to the named method on a cluster that is cut from it, and so isn't independent of that hybrid's."}, {"for": ["N₂O"], "about": "Plane-wave PAW DFT on slabs in VASP 6.6.1, with no zero-point terms. A learned potential proposed the structures, r²SCAN+rVV10 converged them, and any other method is a single point on those. This sort of step hasn't been checked against measurements. Where 17 of our saddles' energies from the gas were set against experiments, mostly for small molecules on silicon and metals, r²SCAN+rVV10 was off by 0.38 eV on average (70% of their mean size), and too low in 16. On the same structures the error was 0.30 eV (55%) in rev-vdW-DF2, 0.28 eV (51%) in RPBE. These checks, and any counts of repeated searches, are from calculations in our DFT code, another code. On our DFT code's structures for 81 cases, VASP's barriers and energies differed from that code's by a mean 0.016 eV in r²SCAN+rVV10 (1.4% of their mean size), by 0.009 eV or less in HSE06-D3(BJ) and RPBE (under 1%), and by 0.031 eV in rev-vdW-DF2 (3%). In the 38 quickest of 64 cases that were repeated whole, r²SCAN+rVV10's values differed by a median 0.013 eV (1%). But three of those searches ended with another path or site, and had values up to fourfold, or 1.5 eV, apart. RPBE has no dispersion term, so can put a state that dispersion binds, as it does a large adsorbed molecule, far too high. The methods' agreement is therefore also counted without it."}], "members": [{"member": "H₂O₂", "r²SCAN+rVV10": 1.17, "HSE06-D3(BJ)": 1.62, "rev-vdW-DF2": 1.22, "RPBE": 1.22}, {"member": "N₂O", "r²SCAN+rVV10": 1.76, "HSE06-D3(BJ)": 2.07, "rev-vdW-DF2": 1.64, "RPBE": 1.87}], "agreement": {"margin": 0.03, "all methods but RPBE": {"on_each_member's_sign": {"agree": 2, "disagree": 0}, "on_each_pair's_order": {"agree": 1, "disagree": 0}}, "all methods": {"on_each_member's_sign": {"agree": 2, "disagree": 0}, "on_each_pair's_order": {"agree": 1, "disagree": 0}}, "HSE06-D3(BJ) against r²SCAN+rVV10": {"on_each_member's_sign": {"agree": 2, "disagree": 0}, "on_each_pair's_order": {"agree": 1, "disagree": 0}, "mean_difference": 0.38, "mean_absolute_difference_as_percent_of_the_mean_size": 25.9, "mean_absolute_difference_in_changes_between_members_as_percent_of_their_mean_size": 23.7}, "rev-vdW-DF2 against r²SCAN+rVV10": {"on_each_member's_sign": {"agree": 2, "disagree": 0}, "on_each_pair's_order": {"agree": 1, "disagree": 0}, "mean_difference": -0.035, "mean_absolute_difference_as_percent_of_the_mean_size": 5.8, "mean_absolute_difference_in_changes_between_members_as_percent_of_their_mean_size": 28.8}, "RPBE against r²SCAN+rVV10": {"on_each_member's_sign": {"agree": 2, "disagree": 0}, "on_each_pair's_order": {"agree": 1, "disagree": 0}, "mean_difference": 0.08, "mean_absolute_difference_as_percent_of_the_mean_size": 5.5, "mean_absolute_difference_in_changes_between_members_as_percent_of_their_mean_size": 10.2}}}, {"quantity": "the largest rise on the whole way from the reactants to the products, any desorption included, in eV", "methods_and_checks": [{"for": ["H₂O₂"], "about": "Plane-wave PAW DFT on slabs in VASP 6.6.1, with no zero-point terms. A learned potential proposed the structures, r²SCAN+rVV10 converged them, and any other method is a single point on those. This sort of step hasn't been checked against measurements. Where 17 of our saddles' energies from the gas were set against experiments, mostly for small molecules on silicon and metals, r²SCAN+rVV10 was off by 0.38 eV on average (70% of their mean size), and too low in 16. On the same structures the error was 0.30 eV (55%) in rev-vdW-DF2, 0.28 eV (51%) in RPBE. These checks, and any counts of repeated searches, are from calculations in our DFT code, another code. On our DFT code's structures for 81 cases, VASP's barriers and energies differed from that code's by a mean 0.016 eV in r²SCAN+rVV10 (1.4% of their mean size), by 0.009 eV or less in HSE06-D3(BJ) and RPBE (under 1%), and by 0.031 eV in rev-vdW-DF2 (3%). In the 38 quickest of 64 cases that were repeated whole, r²SCAN+rVV10's values differed by a median 0.013 eV (1%). But three of those searches ended with another path or site, and had values up to fourfold, or 1.5 eV, apart. RPBE has no dispersion term, so can put a state that dispersion binds, as it does a large adsorbed molecule, far too high. The methods' agreement is therefore also counted without it. A value “on a cluster” is a hybrid's on the slab, corrected to the named method on a cluster that is cut from it, and so isn't independent of that hybrid's."}, {"for": ["N₂O"], "about": "Plane-wave PAW DFT on slabs in VASP 6.6.1, with no zero-point terms. A learned potential proposed the structures, r²SCAN+rVV10 converged them, and any other method is a single point on those. This sort of step hasn't been checked against measurements. Where 17 of our saddles' energies from the gas were set against experiments, mostly for small molecules on silicon and metals, r²SCAN+rVV10 was off by 0.38 eV on average (70% of their mean size), and too low in 16. On the same structures the error was 0.30 eV (55%) in rev-vdW-DF2, 0.28 eV (51%) in RPBE. These checks, and any counts of repeated searches, are from calculations in our DFT code, another code. On our DFT code's structures for 81 cases, VASP's barriers and energies differed from that code's by a mean 0.016 eV in r²SCAN+rVV10 (1.4% of their mean size), by 0.009 eV or less in HSE06-D3(BJ) and RPBE (under 1%), and by 0.031 eV in rev-vdW-DF2 (3%). In the 38 quickest of 64 cases that were repeated whole, r²SCAN+rVV10's values differed by a median 0.013 eV (1%). But three of those searches ended with another path or site, and had values up to fourfold, or 1.5 eV, apart. RPBE has no dispersion term, so can put a state that dispersion binds, as it does a large adsorbed molecule, far too high. The methods' agreement is therefore also counted without it."}], "members": [{"member": "H₂O₂", "r²SCAN+rVV10": 1.17, "HSE06-D3(BJ)": 1.62, "rev-vdW-DF2": 1.22, "RPBE": 1.22}, {"member": "N₂O", "r²SCAN+rVV10": 1.76, "HSE06-D3(BJ)": 2.07, "rev-vdW-DF2": 1.64, "RPBE": 1.97}], "agreement": {"margin": 0.03, "all methods but RPBE": {"on_each_member's_sign": {"agree": 2, "disagree": 0}, "on_each_pair's_order": {"agree": 1, "disagree": 0}}, "all methods": {"on_each_member's_sign": {"agree": 2, "disagree": 0}, "on_each_pair's_order": {"agree": 1, "disagree": 0}}, "HSE06-D3(BJ) against r²SCAN+rVV10": {"on_each_member's_sign": {"agree": 2, "disagree": 0}, "on_each_pair's_order": {"agree": 1, "disagree": 0}, "mean_difference": 0.38, "mean_absolute_difference_as_percent_of_the_mean_size": 25.9, "mean_absolute_difference_in_changes_between_members_as_percent_of_their_mean_size": 23.7}, "rev-vdW-DF2 against r²SCAN+rVV10": {"on_each_member's_sign": {"agree": 2, "disagree": 0}, "on_each_pair's_order": {"agree": 1, "disagree": 0}, "mean_difference": -0.035, "mean_absolute_difference_as_percent_of_the_mean_size": 5.8, "mean_absolute_difference_in_changes_between_members_as_percent_of_their_mean_size": 28.8}, "RPBE against r²SCAN+rVV10": {"on_each_member's_sign": {"agree": 2, "disagree": 0}, "on_each_pair's_order": {"agree": 1, "disagree": 0}, "mean_difference": 0.13, "mean_absolute_difference_as_percent_of_the_mean_size": 8.9, "mean_absolute_difference_in_changes_between_members_as_percent_of_their_mean_size": 27.1}}}, {"quantity": "the saddle's energy from the gas, in eV", "methods_and_checks": [{"for": ["H₂O₂"], "about": "Plane-wave PAW DFT on slabs in VASP 6.6.1, with no zero-point terms. A learned potential proposed the structures, r²SCAN+rVV10 converged them, and any other method is a single point on those. This sort of step hasn't been checked against measurements. Where 17 of our saddles' energies from the gas were set against experiments, mostly for small molecules on silicon and metals, r²SCAN+rVV10 was off by 0.38 eV on average (70% of their mean size), and too low in 16. On the same structures the error was 0.30 eV (55%) in rev-vdW-DF2, 0.28 eV (51%) in RPBE. These checks, and any counts of repeated searches, are from calculations in our DFT code, another code. On our DFT code's structures for 81 cases, VASP's barriers and energies differed from that code's by a mean 0.016 eV in r²SCAN+rVV10 (1.4% of their mean size), by 0.009 eV or less in HSE06-D3(BJ) and RPBE (under 1%), and by 0.031 eV in rev-vdW-DF2 (3%). In the 38 quickest of 64 cases that were repeated whole, r²SCAN+rVV10's values differed by a median 0.013 eV (1%). But three of those searches ended with another path or site, and had values up to fourfold, or 1.5 eV, apart. RPBE has no dispersion term, so can put a state that dispersion binds, as it does a large adsorbed molecule, far too high. The methods' agreement is therefore also counted without it. A value “on a cluster” is a hybrid's on the slab, corrected to the named method on a cluster that is cut from it, and so isn't independent of that hybrid's."}, {"for": ["N₂O"], "about": "Plane-wave PAW DFT on slabs in VASP 6.6.1, with no zero-point terms. A learned potential proposed the structures, r²SCAN+rVV10 converged them, and any other method is a single point on those. This sort of step hasn't been checked against measurements. Where 17 of our saddles' energies from the gas were set against experiments, mostly for small molecules on silicon and metals, r²SCAN+rVV10 was off by 0.38 eV on average (70% of their mean size), and too low in 16. On the same structures the error was 0.30 eV (55%) in rev-vdW-DF2, 0.28 eV (51%) in RPBE. These checks, and any counts of repeated searches, are from calculations in our DFT code, another code. On our DFT code's structures for 81 cases, VASP's barriers and energies differed from that code's by a mean 0.016 eV in r²SCAN+rVV10 (1.4% of their mean size), by 0.009 eV or less in HSE06-D3(BJ) and RPBE (under 1%), and by 0.031 eV in rev-vdW-DF2 (3%). In the 38 quickest of 64 cases that were repeated whole, r²SCAN+rVV10's values differed by a median 0.013 eV (1%). But three of those searches ended with another path or site, and had values up to fourfold, or 1.5 eV, apart. RPBE has no dispersion term, so can put a state that dispersion binds, as it does a large adsorbed molecule, far too high. The methods' agreement is therefore also counted without it."}], "members": [{"member": "H₂O₂", "r²SCAN+rVV10": 0.31, "HSE06-D3(BJ)": 0.81, "rev-vdW-DF2": 0.41, "RPBE": 0.85}, {"member": "N₂O", "r²SCAN+rVV10": 1.46, "HSE06-D3(BJ)": 1.79, "rev-vdW-DF2": 1.39, "RPBE": 1.97}], "agreement": {"margin": 0.03, "all methods but RPBE": {"on_each_member's_sign": {"agree": 2, "disagree": 0}, "on_each_pair's_order": {"agree": 1, "disagree": 0}}, "all methods": {"on_each_member's_sign": {"agree": 2, "disagree": 0}, "on_each_pair's_order": {"agree": 1, "disagree": 0}}, "HSE06-D3(BJ) against r²SCAN+rVV10": {"on_each_member's_sign": {"agree": 2, "disagree": 0}, "on_each_pair's_order": {"agree": 1, "disagree": 0}, "mean_difference": 0.415, "mean_absolute_difference_as_percent_of_the_mean_size": 46.9, "mean_absolute_difference_in_changes_between_members_as_percent_of_their_mean_size": 14.8}, "rev-vdW-DF2 against r²SCAN+rVV10": {"on_each_member's_sign": {"agree": 2, "disagree": 0}, "on_each_pair's_order": {"agree": 1, "disagree": 0}, "mean_difference": 0.015, "mean_absolute_difference_as_percent_of_the_mean_size": 9.6, "mean_absolute_difference_in_changes_between_members_as_percent_of_their_mean_size": 14.8}, "RPBE against r²SCAN+rVV10": {"on_each_member's_sign": {"agree": 2, "disagree": 0}, "on_each_pair's_order": {"agree": 1, "disagree": 0}, "mean_difference": 0.525, "mean_absolute_difference_as_percent_of_the_mean_size": 59.3, "mean_absolute_difference_in_changes_between_members_as_percent_of_their_mean_size": 2.6}}}, {"quantity": "the adsorption energy, in eV", "methods_and_checks": [{"for": ["H₂O₂"], "about": "Plane-wave PAW DFT on slabs in VASP 6.6.1, with no zero-point terms. A learned potential proposed the structures, r²SCAN+rVV10 converged them, and any other method is a single point on those. This sort of step hasn't been checked against measurements. Where 17 of our saddles' energies from the gas were set against experiments, mostly for small molecules on silicon and metals, r²SCAN+rVV10 was off by 0.38 eV on average (70% of their mean size), and too low in 16. On the same structures the error was 0.30 eV (55%) in rev-vdW-DF2, 0.28 eV (51%) in RPBE. These checks, and any counts of repeated searches, are from calculations in our DFT code, another code. On our DFT code's structures for 81 cases, VASP's barriers and energies differed from that code's by a mean 0.016 eV in r²SCAN+rVV10 (1.4% of their mean size), by 0.009 eV or less in HSE06-D3(BJ) and RPBE (under 1%), and by 0.031 eV in rev-vdW-DF2 (3%). In the 38 quickest of 64 cases that were repeated whole, r²SCAN+rVV10's values differed by a median 0.013 eV (1%). But three of those searches ended with another path or site, and had values up to fourfold, or 1.5 eV, apart. RPBE has no dispersion term, so can put a state that dispersion binds, as it does a large adsorbed molecule, far too high. The methods' agreement is therefore also counted without it. A value “on a cluster” is a hybrid's on the slab, corrected to the named method on a cluster that is cut from it, and so isn't independent of that hybrid's."}, {"for": ["N₂O"], "about": "Plane-wave PAW DFT on slabs in VASP 6.6.1, with no zero-point terms. A learned potential proposed the structures, r²SCAN+rVV10 converged them, and any other method is a single point on those. This sort of step hasn't been checked against measurements. Where 17 of our saddles' energies from the gas were set against experiments, mostly for small molecules on silicon and metals, r²SCAN+rVV10 was off by 0.38 eV on average (70% of their mean size), and too low in 16. On the same structures the error was 0.30 eV (55%) in rev-vdW-DF2, 0.28 eV (51%) in RPBE. These checks, and any counts of repeated searches, are from calculations in our DFT code, another code. On our DFT code's structures for 81 cases, VASP's barriers and energies differed from that code's by a mean 0.016 eV in r²SCAN+rVV10 (1.4% of their mean size), by 0.009 eV or less in HSE06-D3(BJ) and RPBE (under 1%), and by 0.031 eV in rev-vdW-DF2 (3%). In the 38 quickest of 64 cases that were repeated whole, r²SCAN+rVV10's values differed by a median 0.013 eV (1%). But three of those searches ended with another path or site, and had values up to fourfold, or 1.5 eV, apart. RPBE has no dispersion term, so can put a state that dispersion binds, as it does a large adsorbed molecule, far too high. The methods' agreement is therefore also counted without it."}], "members": [{"member": "H₂O₂", "r²SCAN+rVV10": -0.86, "CCSD(T) on a cluster": -0.81, "HSE06-D3(BJ)": -0.81, "rev-vdW-DF2": -0.81, "RPBE": -0.37, "ωB97M-V on a cluster": -0.81}, {"member": "N₂O", "r²SCAN+rVV10": -0.3, "HSE06-D3(BJ)": -0.28, "rev-vdW-DF2": -0.25, "RPBE": 0.1}], "agreement": {"margin": 0.03, "all methods but CCSD(T) on a cluster and RPBE and ωB97M-V on a cluster": {"on_each_member's_sign": {"agree": 2, "disagree": 0}, "on_each_pair's_order": {"agree": 1, "disagree": 0}}, "all methods": {"on_each_member's_sign": {"agree": 1, "disagree": 1}, "on_each_pair's_order": {"agree": 1, "disagree": 0}}, "HSE06-D3(BJ) against r²SCAN+rVV10": {"on_each_member's_sign": {"agree": 2, "disagree": 0}, "on_each_pair's_order": {"agree": 1, "disagree": 0}, "mean_difference": 0.035, "mean_absolute_difference_as_percent_of_the_mean_size": 6.0, "mean_absolute_difference_in_changes_between_members_as_percent_of_their_mean_size": 5.4}, "rev-vdW-DF2 against r²SCAN+rVV10": {"on_each_member's_sign": {"agree": 2, "disagree": 0}, "on_each_pair's_order": {"agree": 1, "disagree": 0}, "mean_difference": 0.05, "mean_absolute_difference_as_percent_of_the_mean_size": 8.6, "mean_absolute_difference_in_changes_between_members_as_percent_of_their_mean_size": 0.0}, "RPBE against r²SCAN+rVV10": {"on_each_member's_sign": {"agree": 1, "disagree": 1}, "on_each_pair's_order": {"agree": 1, "disagree": 0}, "mean_difference": 0.445, "mean_absolute_difference_as_percent_of_the_mean_size": 76.7, "mean_absolute_difference_in_changes_between_members_as_percent_of_their_mean_size": 16.1}}}, {"quantity": "the reaction energy, in eV", "methods_and_checks": [{"for": ["H₂O₂"], "about": "Plane-wave PAW DFT on slabs in VASP 6.6.1, with no zero-point terms. A learned potential proposed the structures, r²SCAN+rVV10 converged them, and any other method is a single point on those. This sort of step hasn't been checked against measurements. Where 17 of our saddles' energies from the gas were set against experiments, mostly for small molecules on silicon and metals, r²SCAN+rVV10 was off by 0.38 eV on average (70% of their mean size), and too low in 16. On the same structures the error was 0.30 eV (55%) in rev-vdW-DF2, 0.28 eV (51%) in RPBE. These checks, and any counts of repeated searches, are from calculations in our DFT code, another code. On our DFT code's structures for 81 cases, VASP's barriers and energies differed from that code's by a mean 0.016 eV in r²SCAN+rVV10 (1.4% of their mean size), by 0.009 eV or less in HSE06-D3(BJ) and RPBE (under 1%), and by 0.031 eV in rev-vdW-DF2 (3%). In the 38 quickest of 64 cases that were repeated whole, r²SCAN+rVV10's values differed by a median 0.013 eV (1%). But three of those searches ended with another path or site, and had values up to fourfold, or 1.5 eV, apart. RPBE has no dispersion term, so can put a state that dispersion binds, as it does a large adsorbed molecule, far too high. The methods' agreement is therefore also counted without it. A value “on a cluster” is a hybrid's on the slab, corrected to the named method on a cluster that is cut from it, and so isn't independent of that hybrid's."}, {"for": ["N₂O"], "about": "Plane-wave PAW DFT on slabs in VASP 6.6.1, with no zero-point terms. A learned potential proposed the structures, r²SCAN+rVV10 converged them, and any other method is a single point on those. This sort of step hasn't been checked against measurements. Where 17 of our saddles' energies from the gas were set against experiments, mostly for small molecules on silicon and metals, r²SCAN+rVV10 was off by 0.38 eV on average (70% of their mean size), and too low in 16. On the same structures the error was 0.30 eV (55%) in rev-vdW-DF2, 0.28 eV (51%) in RPBE. These checks, and any counts of repeated searches, are from calculations in our DFT code, another code. On our DFT code's structures for 81 cases, VASP's barriers and energies differed from that code's by a mean 0.016 eV in r²SCAN+rVV10 (1.4% of their mean size), by 0.009 eV or less in HSE06-D3(BJ) and RPBE (under 1%), and by 0.031 eV in rev-vdW-DF2 (3%). In the 38 quickest of 64 cases that were repeated whole, r²SCAN+rVV10's values differed by a median 0.013 eV (1%). But three of those searches ended with another path or site, and had values up to fourfold, or 1.5 eV, apart. RPBE has no dispersion term, so can put a state that dispersion binds, as it does a large adsorbed molecule, far too high. The methods' agreement is therefore also counted without it."}], "members": [{"member": "H₂O₂", "r²SCAN+rVV10": -3.84, "HSE06-D3(BJ)": -3.82, "rev-vdW-DF2": -3.67, "RPBE": -3.51}, {"member": "N₂O", "r²SCAN+rVV10": -3.11, "HSE06-D3(BJ)": -3.19, "rev-vdW-DF2": -2.92, "RPBE": -2.76}], "agreement": {"margin": 0.03, "all methods but RPBE": {"on_each_member's_sign": {"agree": 2, "disagree": 0}, "on_each_pair's_order": {"agree": 1, "disagree": 0}}, "all methods": {"on_each_member's_sign": {"agree": 2, "disagree": 0}, "on_each_pair's_order": {"agree": 1, "disagree": 0}}, "HSE06-D3(BJ) against r²SCAN+rVV10": {"on_each_member's_sign": {"agree": 2, "disagree": 0}, "on_each_pair's_order": {"agree": 1, "disagree": 0}, "mean_difference": -0.03, "mean_absolute_difference_as_percent_of_the_mean_size": 1.4, "mean_absolute_difference_in_changes_between_members_as_percent_of_their_mean_size": 13.7}, "rev-vdW-DF2 against r²SCAN+rVV10": {"on_each_member's_sign": {"agree": 2, "disagree": 0}, "on_each_pair's_order": {"agree": 1, "disagree": 0}, "mean_difference": 0.18, "mean_absolute_difference_as_percent_of_the_mean_size": 5.2, "mean_absolute_difference_in_changes_between_members_as_percent_of_their_mean_size": 2.7}, "RPBE against r²SCAN+rVV10": {"on_each_member's_sign": {"agree": 2, "disagree": 0}, "on_each_pair's_order": {"agree": 1, "disagree": 0}, "mean_difference": 0.34, "mean_absolute_difference_as_percent_of_the_mean_size": 9.8, "mean_absolute_difference_in_changes_between_members_as_percent_of_their_mean_size": 2.7}}}]}